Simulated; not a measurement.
{"property": "adsorption energy", "adsorbate": "MeOH", "adsorbate_name": "methanol", "adsorbate_formula": "CH4O", "surface": "bare cubic TaN(100), distorted", "series": ["Adsorption of water and the alcohols, ROH, on bare cubic TaN(100), distorted, changing the group R", "Adsorption of MeOH on the bare (100) faces of cubic nitrides and carbides, changing the compound"], "definition": "The energy of the slab with one adsorbate, less those of the relaxed clean slab and the free adsorbate, so that a negative one means binding. It has no zero-point, thermal or spin–orbit term.", "method": "Plane-wave PAW DFT, with a dipole correction and Gaussian smearing of 0.2 eV, extrapolated to none. r²SCAN+rVV10 relaxed the slabs at a cutoff of 570 eV with a Γ-centred 3×3 mesh. rev-vdW-DF2, vdW-DF2 and RPBE each relaxed the lowest structure and its references again, with no search of its own (so a looser form may be lower in it) and with the slab scaled to its own lattice, at 510 eV (570 for vdW-DF2). The free adsorbate is in a box, at Γ with 0.01 eV of smearing. The DFT code's cutoffs are the middle of a smooth edge, and its single points have its search for lower electronic states. The slab's runs have no spin.", "slab": "The slab was cut from the bulk crystal, with 3 atomic layers. The lowest is held at the bulk's places. The best arrangements from annealing with the learned potential PET-MAD-S were at most 0.01 eV lower in DFT. Its cell has 48 Ta and 48 N, and one adsorbate on one side, which is 0.65 per nm².", "search": "The learned potential PET-MAD with D3 and another learned potential proposed poses from 208 starts and 48 further moves. DFT took a few steps in 10 trials, and went on to relax 5. The search was for the whole molecule, and didn't look for its reactions, whose products may lie much lower. Starts were put in contact, so a barrier may lie between the gas and a structure here.", "known_errors": "Against 5 measured energies of small molecules on RuO₂, IrO₂ and TiN, r²SCAN+rVV10 failed our check. It missed them by 0.47 eV on average (41% of their mean), mostly binding too strongly. The other methods' errors in the energies were 31% in rev-vdW-DF2, 17% in vdW-DF2 and 36% in RPBE. Against the RPA on its own structures, on Cu, Ru, Mo and TiN, r²SCAN+rVV10 bound molecules more strongly by 0.42 eV on average (44%, in 38 cases), and atoms and radicals by 0.45 eV (12%, in 17). rev-vdW-DF2 did so by 21% and 13%. In 70 random cases, two searches that were at least as thorough as this one differed by over 0.05 eV in five (by up to 1.2 eV, or about 50%), and in a sixth only one of them found a minimum with the molecule whole. So a lower structure is missed in a few per cent or more. In 25 cases, 1.3 to 2 times the area moved the energy by 0.02 eV on average (1%), and 0.19 at most. On ten metallic faces two more held layers moved CO's and O's energies by 0.06 eV on average (2%), and by 0.13 at most. ", "notes": ["Real cubic TaN has vacancies. This perfect, thin slab distorts, which lifts one top N in four and lowers the energy by about 0.17 eV for each top Ta. That pattern is this cell's, not a measured one, and an adsorbate can change it.", "The energies here count from a higher, metastable form."], "adsorption_energy_eV": {"r²SCAN+rVV10": -1.24, "rev-vdW-DF2": -1.06, "vdW-DF2": -1.0, "RPBE": -0.46}, "agreement": "The 4 functionals agree on the sign. They span 0.78 eV, or 63% of r²SCAN+rVV10's value.", "log10_of_the_desorption_rate_per_s": {"about": "Only an estimate, which takes the binding energy for the barrier. Its prefactor of 1e15 per second is assumed, and could be off by two or three powers of ten. Each 0.1 eV of error in the energy is about another, and r²SCAN+rVV10 mostly binds too strongly, so the true rate is probably higher, and may lie outside the range. A reaction may come first.", "150 °C": {"r²SCAN+rVV10": 0, "range_over_the_functionals": [0, 10]}, "300 °C": {"r²SCAN+rVV10": 4, "range_over_the_functionals": [4, 11]}}, "in_r²SCAN+rVV10": {"geometry": {"about": "A bond here is a distance within 0.4 Å of the sum of two covalent radii, or 0.3 Å with H.", "binding": "Its O is bonded to 1 Ta of the surface.", "bonds_to_the_surface": {"adsorbate O (which had bonds to 1 C and 1 H) to surface Ta (which had 5 N among its neighbours)": {"ang": [2.23], "bond_index_ICOBI": [0.34]}}, "height_of_its_lowest_O_over_the_outermost_N_ang": 1.56, "its_most_changed_bonds_free_and_adsorbed_ang": {"C–O": [[1.42, 1.439]], "O–H": [[0.96, 0.978]], "C–H": [[1.095, 1.088], [1.095, 1.09], [1.088, 1.092]]}, "angles_free_and_adsorbed_deg": {"at its bonded O": [[108.1], [111.5]]}, "largest_move_in_the_slab_but_for_H_ang": {"N": 0.09}, "shortest_distance_to_its_periodic_images_ang": 10.1}, "parts_of_the_energy_eV": {"straining_the_slab": 0.08, "straining_the_adsorbate": 0.03, "joining_the_two_in_those_shapes": -1.35}, "rVV10's_term_within_the_whole_eV": -0.24, "bader_charges_e": {"net_on_the_adsorbate's_atoms": 0.0, "at_its_closest_bonds_before_and_after": {"adsorbate O (which had bonds to 1 C and 1 H)": [-1.11, -1.19], "surface Ta (which had 5 N among its neighbours)": [1.81, 1.89]}}, "dipole_of_the_free_adsorbate_debye": 1.6, "work_function_clean_and_covered_eV": [3.35, 2.94], "d_band_centre_of_the_clean_site_from_the_fermi_level_eV": {"Ta": 0.54}, "vibrations": {"about": "Harmonic and unscaled. The slab is fixed. Modes against the surface are rough, and those under 100 cm⁻¹ aren't listed.", "free_per_cm": [3829, 3113, 3035, 2982, 1507, 1494, 1472, 1373, 1172, 1082, 1041, 301], "adsorbed_per_cm": [3487, 3130, 3105, 3018, 1494, 1482, 1450, 1330, 1170, 1091, 1012, 644, 318, 217, 184, 144], "change_of_zero_point_energy_on_adsorption_eV": 0.06}, "structure": {"about": "In Å, from the slab's nearest atom, with z along the outward normal.", "cell_ang": [[12.409, 0.0, 0.0], [0.0, 12.409, 0.0], [0.0, 0.0, 22.0]], "adsorbate": ["C -1.57 -2.68 2.37", "O -1.60 -1.52 1.51", "H -1.67 -2.36 3.40", "H -2.43 -3.28 2.08", "H -0.65 -3.24 2.22", "H -0.85 -0.92 1.70"], "nearest_atoms_of_the_slab": ["N 0.00 0.00 0.00", "Ta -1.48 -1.52 -0.71", "N 0.03 -3.14 -0.46", "N -3.10 -3.14 -0.63", "N -3.16 -0.01 -0.64", "Ta 1.40 -1.45 -0.73", "Ta -1.44 -4.78 -0.77", "Ta -1.44 1.42 -0.76", "N -0.04 -6.24 -0.06", "Ta -4.79 -4.60 -0.77"]}}, "as_the_other_functionals_relaxed_it": {"rev-vdW-DF2": {"lattice_longer_by_percent": 0.4, "bond_from_its_O_to_Ta_ang": 2.25}, "vdW-DF2": {"lattice_longer_by_percent": 2.9, "bond_from_its_O_to_Ta_ang": 2.3, "note": "Relaxed again without the adsorbate, its slab ended 0.05 eV below its first form in this functional, and its energies count from that lower one."}, "RPBE": {"lattice_longer_by_percent": 1.2, "bond_from_its_O_to_Ta_ang": 2.34}}, "orbital_levels_from_the_vacuum_eV": {"about": "An empty level within 1.2 eV of the vacuum is left out.", "r²SCAN+rVV10": {"free_adsorbate": {"highest_filled": -6.6}}}, "runs_below": "They are those on the slab with its adsorbate, and any that ran out of memory. The references' had like inputs, and are left out with their warnings. The first steps were stopped after six on purpose, which the DFT code can call a failure.", "run_times": ["run in the DFT code that needed more memory, 16 runs: 140 to 494 s each on 8 vCPUs (AMD EPYC).", "relaxations with a learned potential, and not DFT (102 atoms): 23 s on one shared H100.", "search for poses with the learned potential PET-MAD-S 1.6.0 and D3 (102 atoms): 609 s on 16 vCPUs (Intel Xeon).", "r²SCAN+rVV10 first steps from several poses in the DFT code, 3 runs (102 atoms): 893 to 2,191 s each on 16 vCPUs (AMD EPYC).", "r²SCAN+rVV10 relaxation, 5 runs (102 atoms): 688 to 1,008 s each on 16 vCPUs (AMD EPYC).", "r²SCAN+rVV10 forces at displaced structures, for vibrations, in the DFT code (102 atoms): 6,696 s on 16 vCPUs (AMD EPYC).", "r²SCAN+rVV10 single point, 2 runs (102 atoms): 549 to 882 s each on 16 vCPUs (AMD EPYC).", "rev-vdW-DF2 relaxation (102 atoms): 500 s on 16 vCPUs (AMD EPYC).", "rev-vdW-DF2 single point (102 atoms): 184 s on 16 vCPUs (AMD EPYC).", "vdW-DF2 relaxation (102 atoms): 928 s on 16 vCPUs (AMD EPYC).", "vdW-DF2 single point (102 atoms): 159 s on 16 vCPUs (AMD EPYC).", "RPBE relaxation (102 atoms): 1,046 s on 8 vCPUs (Intel Xeon).", "RPBE single point (102 atoms): 169 s on 16 vCPUs (AMD EPYC)."]}